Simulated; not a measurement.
{"formula": "Ca2GeO4", "space_group": "Pnma", "property": "point defect", "of": {"defect": "interstitial H"}, "method": {"name": "DD-RSH-CAM supercell at one k-point, with the atoms relaxed from where r²SCAN left them after a search in PBEsol, and corrected for its size, with r²SCAN's changes of energy in a larger supercell of 280 atoms", "program": "VASP 6.6.1, with our DFT code for the band gap and the permittivities, and pydefect 0.10.1 for the correction", "known_error": "This sort of defect wasn't checked systematically, but donors' levels deeper than 0.1 eV were 0.4 eV from measured ones on average, and anion vacancies' 0.2 eV; those tests had no larger supercell and no relaxation in the hybrid."}, "notes": ["Charges from +1 to −1 were calculated, in a supercell of 112 atoms whose images lie 12.5 Å apart. There, at one mean-value k-point, away from Γ, VASP relaxed 28 defect structures with PBEsol, and then, with r²SCAN, the best at each charge that the defect held. A relaxation stops, often at its first step in the second functional, once it is predicted to gain under 4 meV more in the first or 8 meV in the second, and that gain is counted. One that runs out of steps may have up to 50 meV left. The size correction (after Kumagai and Oba) uses a static permittivity of 7.6 to 8.1 by axis.", "Only its likeliest places were calculated, so a lower one may have been missed. Only the nearest neighbours are listed, so longer bonds may be left out.", "In our tests on nine oxides of Zn, Cd or main-group metals, DD-RSH-CAM's gap was always wider than the measured one, by 0.7 eV on average. So this gap may be too wide, and levels may lie nearer one edge or both than is given.", "The remaining notes are on the crystal's structure and ground state.", "The gap in r²SCAN is typically 20 to 30% too narrow, by our tests."], "caution": "Some of these results are doubtful; see the notes after them.", "values": {"host_band_gap_eV": 7.69, "stable_charges": [1, -1], "transition_levels": [{"charges": "+1/-1", "above_valence_band_eV": 5.75, "below_conduction_band_eV": 1.94}]}, "structure": {"cell": {"a": 11.388, "b": 6.778, "c": 5.238}, "sites": [["Ca", "4a", 0, 0, 0], ["Ca", "4c", 0.2204, 0.25, 0.4922], ["Ge", "4c", 0.4039, 0.25, 0.9303], ["O", "4c", 0.0461, 0.25, 0.7124], ["O", "4c", 0.4072, 0.25, 0.2634], ["O", "8d", 0.1637, 0.5438, 0.2837]], "relaxed_in": "r²SCAN", "starting_structure": "a measured one from the Crystallography Open Database"}, "ground_state": {"method": "r²SCAN", "program": "our DFT code", "energy_above_hull_meV_per_atom": 0, "magnetic_order": "none"}, "notes_on_the_results": {"notes": ["VASP then relaxed the perfect cell and four of the defect's structures in DD-RSH-CAM, on the same lattice. The perfect cell's atoms moved by up to 0.04 Å, which gained 1.21 eV, and the defect's structures were given the same moves beforehand. The valence-band top is the perfect cell's highest level, moved by r²SCAN's step from its k-point to the true top. The gap of 7.69 eV is DD-RSH-CAM's by our DFT code on r²SCAN's structure, plus the 0.09 eV by which relaxing widened it at the cell's k-point. DD-RSH-CAM's share of exact exchange falls from 100% at short range to 33% at long range, which is the inverse of the crystal's electronic permittivity, and is half way between at 0.3 Å.", "With r²SCAN, VASP also relaxed the states that are stable or nearly so in a larger supercell, of 280 atoms whose images lie 16.9 Å apart, and corrected them likewise. That changed their energies by −0.01 eV at +1, +0.01 eV at 0 and +0.02 eV at −1. DD-RSH-CAM wasn't run in that cell, and its energies at those charges are given the same changes.", "As the Fermi level rises through the gap, the defect's charge goes from +1 to −1. (+1/−1) lies 5.75 eV above the valence-band top and 1.94 eV below the conduction-band bottom. It takes more than one electron at once (negative U), and there the charge 0 lies 0.57 eV higher.", "Counting from the valence-band top, the study from r²SCAN's energies, in HSE06's gap of 5.5 eV, has (+1/0) at 3.81 eV; (0/−1) unsettled at 4.17 eV. That puts (+1/0) 1.66 eV below HSE06's conduction-band bottom. That study's energy at a charge of 0 isn't plain r²SCAN's, whose self-interaction tends to spread a carrier. The trapped electron's energy is taken from its orbital, as calculated in the same structure without that carrier. Not all of that study's levels are settled.", "At a charge of +1, it has 1 O at 0.95 Å. At a charge of −1, it has 1 Ge at 1.70 Å and 1 Ca at 2.27 Å.", "The defect's own relaxation in DD-RSH-CAM gained 0.07 eV at +1, 0.12 eV at 0 and 0.02 eV at −1. With self-interaction taken out, the study in r²SCAN traps an electron 1.66 eV from the conduction-band bottom, at a charge of 0. Methods can differ by half an eV or more on such a carrier, even on one structure.", "From H₂ gas at 1000 K and 1 bar, whatever else that would form, H⁺ costs −3.79 eV with the Fermi level at the valence-band top.", "The remaining notes are on the crystal's structure and ground state.", "Learned potentials relaxed some other structures of this formula and put them higher, and DFT didn't calculate them, so one may still be lower."]}, "run_times": {"this_property": ["Our DFT code, r²SCAN DFPT permittivity and Born charges with their ground state (28 atoms, 24 k-points, further k-points of its own for the field's response): 15 s on 16 vCPUs (AMD EPYC).", "Our DFT code, RPA@r²SCAN dielectric matrix at one q-point with its ground state (28 atoms, 2 k-points, 1,687 empty bands, 150 eV screening cutoff): 64 s on 16 vCPUs (AMD EPYC).", "Our DFT code, DD-RSH-CAM single point (28 atoms, 18 k-points): 99 s on 16 vCPUs (AMD EPYC).", "Our DFT code, DD-RSH-CAM's screened stand-in single point with band energies (28 atoms, 18 k-points, bands at 6 k-points): 3.4 min on 16 vCPUs (AMD EPYC).", "Our DFT code, r²SCAN single point (28 atoms, 24 k-points): 15 s on 4 vCPUs (AMD EPYC).", "Our DFT code, HSE06 single point with band energies (28 atoms, 18 k-points, bands at 6 k-points): 3.6 min on 16 vCPUs (AMD EPYC).", "Our DFT code, r²SCAN single point with band energies (28 atoms, 64 k-points, bands at 4 k-points): 23 s on 16 vCPUs (AMD EPYC).", "Our DFT code, r²SCAN DFPT Γ-point phonons, permittivity and Born charges with their ground state (28 atoms, 24 k-points, further k-points of its own for the field's response): 71 s on 16 vCPUs (AMD EPYC).", "pydefect, finite-size charge corrections, 36 runs: 2 to 3 s each on 4 vCPUs, summing to 90 s.", "Its runs, timed or not, include those on the perfect crystal, and the semilocal search for the defect's structures."]}}